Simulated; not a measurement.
{"formula": "Pd5PtAu2", "space_group": "Pbam", "property": "Mössbauer parameters", "of": {"nucleus": "197Au"}, "method": {"name": "r²SCAN", "program": "dft", "known_error": "Those of linear gold(I) were 11 to 38% too small, and those of square-planar gold(III) up to 1.9 mm/s off, most of all where the measured one is near zero."}, "notes": ["Spin–orbit coupling is left out, which can move the gradients at and beside Pt and Au. In our tests it moved some heavy elements' by next to nothing, and Bi's in Bi₂Se₃ by over half."], "values": {"sites": {"Au": {"isomer_shift_mm_per_s": null, "quadrupole_splitting_mm_per_s": 0.08, "Vzz_1e21_V_per_m2": 0.72, "asymmetry": 0.24, "Vzz_axis": "at 43° to its shortest bond (to Pd)"}}}, "structure": {"cell": {"a": 5.586, "b": 11.176, "c": 3.991}, "sites": [["Pd", "2a", 0, 0, 0], ["Pd", "4g", 0.0111, 0.2503, 0], ["Pd", "4h", 0.2402, 0.6232, 0.5], ["Pt", "2c", 0, 0.5, 0], ["Au", "4h", 0.2406, 0.8734, 0.5]], "relaxed_in": "r²SCAN", "starting_structure": "a calculated one from the Alexandria database"}, "ground_state": {"method": "r²SCAN", "program": "dft", "energy_above_hull_meV_per_atom": 24, "magnetic_order": "none"}, "notes_on_the_results": {"notes": ["The parameters are for atoms at rest. Velocities are for the γ ray of 77.3 keV. The splitting has the sign of eQVzz, for the ground level's tabulated quadrupole moment Q of +547 mb (Stone, IAEA, INDC(NDS)-0833, 2021).", "At Au the isomer shift comes out as +0.68 mm/s.", "At Au, a coarser mesh of k-points changes the quadrupole splitting by 0.01 mm/s.", "By Löwdin's projections in the DFT code, Au's d orbitals hold 9.71 electrons, and dxy + dx²−y² − (dxz + dyz)/2 − dz² is −0.01, with z along the axis of Vzz. These counts move charge from anions to cations, so they compare only between sites with like neighbours, and to about 0.03 electron. A positive imbalance makes Vzz more positive, but uneven p orbitals, which aren't counted, often outweigh it.", "The isomer shift is against a source in Pt, from the density at the nucleus by a straight line that is fitted to the measured shifts of 12 sites. It misses those by nearly a fifth of their range, so the shift isn't given as a value."]}, "run_times": {"this_property": ["r²SCAN single point with electric field gradients (16 atoms, 704 k-points): 76 s on 4 vCPUs (Intel Xeon).", "r²SCAN single point with electric field gradients on a coarser k-mesh as a check (16 atoms, 378 k-points): 32 s on 4 vCPUs (AMD EPYC).", "r²SCAN single point (16 atoms, 378 k-points): 56 s on 16 vCPUs (Intel Xeon).", "Together these used 22 vCPU-minutes."]}}